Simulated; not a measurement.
{"formula": "DyPdSb", "space_group": "P6_3mc", "property": "Seebeck coefficient against doping and temperature", "of": {"carriers": "holes"}, "method": {"name": "Boltzmann equation at a constant relaxation time, on r²SCAN's bands with spin–orbit coupling", "program": "VASP 6.6.1 and BoltzTraP2 26.3.1", "known_error": "In our tests on six undoped semimetals at 300 K, it had the wrong sign in four, and missed the measured coefficients by 9 to 177 μV/K. In later tests with our DFT code on ScAs and WSi₂, whose bands overlap by over 1 eV, it had the right signs, and missed their small coefficients by up to 7 μV/K. Our only test on a doped crystal whose bands overlap by over 0.1 eV in r²SCAN was Cu₃SbSe₄, which is really a semiconductor, and there it missed measured coefficients by up to 340 μV/K."}, "notes": ["The bands are VASP's, with its own PAW files, since our DFT code can't give spin–orbit coupling with the PAW files that we made to hold 4f in the core. So their gap without the coupling can differ from the ground state's.", "BoltzTraP2 interpolated the bands from 657 k-points that symmetry leaves distinct, and misses further points near the edges by about 2 meV.", "Each mass is that of one parabolic band with as many holes and the same conductivity or Seebeck coefficient. Those are of the holes alone, and count the undoped crystal's own among them.", "The values without an axis are for grains of all orientations side by side.", "While one sign of carrier conducts, the coefficient depends on how the relaxation time changes with energy, and not on its length. The second set of values has scattering in proportion to the density of states, which in doped crystals missed measurements by more, nearly always falling short, and sometimes had the wrong sign. Among undoped semimetals it had the measured sign in CoSi, NbP, NbAs, TaAs and ScAs, but on r²SCAN's bands not in Fe₂VAl.", "Doping only moves the Fermi level in the static crystal's bands, which is crude at 10²¹ per cm³. Phonon drag and polarons are left out, and whether the crystal can be so doped or so heated isn't calculated.", "The remaining notes are on the crystal's structure and ground state.", "A real form can lie above another if it is made at high pressure or temperature. DFT can also misrank two forms, as r²SCAN puts rutile above anatase, and hcp Co above bcc.", "Dy is calculated as trivalent, with its 4f electrons held in the core, so their moment and levels are left out. Its PAW file is pslibrary's, regenerated with an added f projector that was set by agreement with VASP.", "The ground state's values with spin–orbit coupling are our DFT code's without it, plus the changes that VASP finds in r²SCAN, since our DFT code can't add it with our PAW files that hold 4f electrons in the core."], "caution": "Some of these results are doubtful; see the notes after them.", "values": {"net_doping_per_cm3": [1e+18, 1e+19, 1e+20, 1e+21], "seebeck_coefficient_microvolt_per_K": {"300 K": [-14, -13, 5, null], "600 K": [-9, -7, 11, 33], "900 K": [-4, -3, 12, 50]}, "seebeck_coefficient_with_scattering_by_density_of_states_microvolt_per_K": {"300 K": [112, 110, 68, null], "600 K": [78, 76, 52, -60], "900 K": [58, 56, 41, -58]}, "seebeck_coefficient_by_axis_microvolt_per_K": {"a": {"300 K": [-2, -1, 11, null], "600 K": [8, 9, 21, 26], "900 K": [16, 17, 26, 41]}, "c": {"300 K": [-65, -63, -28, null], "600 K": [-81, -78, -41, 58], "900 K": [-82, -80, -49, 82]}}, "conductivity_over_relaxation_time_1e18_per_ohm_m_s": {"300 K": [22, 22, 22, null], "600 K": [26, 26, 26, 55], "900 K": [30, 30, 31, 57]}, "conductivity_over_relaxation_time_by_axis_1e18_per_ohm_m_s": {"a": {"300 K": [27, 27, 28, null], "600 K": [31, 31, 33, 65], "900 K": [36, 36, 38, 67]}, "c": {"300 K": [13, 13, 10, null], "600 K": [15, 15, 13, 36], "900 K": [18, 18, 17, 37]}}, "undoped_seebeck_coefficient_microvolt_per_K": {"300 K": -14, "600 K": -9, "900 K": -4}, "undoped_seebeck_coefficient_with_scattering_by_density_of_states_microvolt_per_K": {"300 K": 113, "600 K": 78, "900 K": 58}, "undoped_seebeck_coefficient_by_axis_microvolt_per_K": {"a": {"300 K": -2, "600 K": 8, "900 K": 16}, "c": {"300 K": -66, "600 K": -81, "900 K": -83}}, "undoped_conductivity_over_relaxation_time_1e18_per_ohm_m_s": {"300 K": 22, "600 K": 26, "900 K": 30}, "undoped_conductivity_over_relaxation_time_by_axis_1e18_per_ohm_m_s": {"a": {"300 K": 27, "600 K": 31, "900 K": 36}, "c": {"300 K": 13, "600 K": 15, "900 K": 18}}, "undoped_carriers_of_each_sign_per_cm3": {"300 K": 1.1e+20, "600 K": 1.4e+20, "900 K": 1.9e+20}, "fermi_level_below_the_valence_band_top_eV": {"300 K": [0.62, 0.63, 0.66, null], "600 K": [0.66, 0.66, 0.7, 1.13], "900 K": [0.71, 0.71, 0.74, 1.11]}, "conductivity_mass_in_electron_masses": {"300 K": [0.18, 0.18, 0.19, null], "600 K": [0.19, 0.2, 0.21, 0.51], "900 K": [0.22, 0.22, 0.23, 0.5]}, "seebeck_mass_in_electron_masses": {"300 K": [0.21, 0.21, 0.22, null], "600 K": [0.22, 0.22, 0.23, 0.55], "900 K": [0.24, 0.24, 0.24, 0.56]}, "highest_power_factor_over_relaxation_time_1e10_W_per_m_K2_s": {"300 K": 1.2, "600 K": 6.0, "900 K": 14}, "doping_at_that_power_factor_per_cm3": {"300 K": 3e+20, "600 K": 1e+21, "900 K": 1e+21}, "seebeck_coefficient_at_that_power_factor_microvolt_per_K": {"300 K": 19, "600 K": 33, "900 K": 50}, "overlap_of_these_bands_eV": 0.64}, "structure": {"cell": {"a": 4.565, "c": 7.428}, "sites": [["Dy", "2a", 0, 0, 0], ["Pd", "2b", "1/3", "2/3", 0.162], ["Sb", "2b", "1/3", "2/3", 0.7724]], "relaxed_in": "r²SCAN", "starting_structure": "a calculated one from the Materials Project"}, "ground_state": {"method": "r²SCAN", "program": "our DFT code", "energy_above_hull_meV_per_atom": 62, "magnetic_order_without_4f_moments": "none"}, "notes_on_the_results": {"notes": ["The undoped crystal's own electrons and holes change the coefficient by 10 μV/K or more up to 10²⁰ per cm³ at 300 K, up to 10²⁰ at 600 K and up to 10²⁰ at 900 K, and the second set's often at heavier doping and lower temperature too. Those values, of which some even have their sign reversed, hang on the overlap, and on giving electrons and holes the same relaxation time. In our DFT code and without spin–orbit coupling, HSE06 gives these bands no gap.", "The bands have an overlap of 0.64 eV, against an overlap of 0.46 eV without spin–orbit coupling. A narrow gap or an overlap can change much with the method, and these results with it. The 4f electrons of Dy are held in the core. That leaves out their moments, which would scatter the carriers, and their levels, which may lie in the gap and trap them.", "Within 0.3 eV of their top, the valence bands have maxima at Γ (one valley).", "If the real crystal has a gap, even HSE06 may leave it too narrow or closed, since the structure was relaxed without one, which can move the bonds that set it.", "The undoped values hang on the overlap, and the coefficient above all on the assumption that electrons and holes have the same relaxation time. At 300, 600 and 900 K the two sets disagree even in its sign, so the bands alone don't settle it.", "A null Seebeck coefficient at one doping is where the Fermi level would lie over 0.5 eV beyond the overlap, which wasn't calculated.", "The highest power factor is sought among the dopings of 10¹⁷ to 10²¹ per cm³ that give the coefficient the carriers' own sign, and leave the Fermi level within 0.5 eV of the overlap. At 600 and 900 K it is still rising at one of those limits. At 300, 600 and 900 K its coefficient is under 100 μV/K in size, so the carriers' own conduction of heat would leave a poor thermoelectric.", "The remaining notes are on the crystal's structure and ground state.", "The crystal lies 62 meV per atom above another structure of this formula, one from the Materials Project in space group F-43m."]}, "run_times": {"this_property": ["VASP, r²SCAN single point, 2 runs (6 atoms): 49 s (48 k-points, light settings) and 3.0 min (486 k-points) on 4 vCPUs (AMD EPYC).", "VASP, r²SCAN single point with band energies (6 atoms, 486 k-points, bands at 339 k-points): 7.3 min on 16 vCPUs (AMD EPYC).", "VASP, r²SCAN+SOC single point with band energies, 4 runs (6 atoms, 486 k-points): from 19 min (bands at 30 k-points) to 51 min (bands at 246 k-points) on 16 vCPUs (AMD EPYC), summing to 2.6 h.", "BoltzTraP2, band interpolation and Boltzmann transport (6 atoms, 22 bands, 657 irreducible k-points): 38 s on 4 vCPUs (AMD EPYC).", "BoltzTraP2, band interpolation and search for valleys (6 atoms, 22 bands, 657 irreducible k-points): 26 s on 4 vCPUs (AMD EPYC).", "Together these used 45 vCPU-hours."]}}